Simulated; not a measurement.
{"formula": "CdZnSi2As4", "space_group": "I-4", "property": "quasiparticle band gap", "method": {"name": "G₀W₀ from r²SCAN, without phonons or spin–orbit coupling, but for the values that name the coupling", "program": "dft", "known_error": "In our tests on 44 semiconductors without heavy atoms, none an oxide, G₀W₀ from r²SCAN missed the measured band gap by 0.15 eV on average, and was more often too wide."}, "notes": ["For the gap with spin–orbit coupling, each band edge is moved as the coupling moves it in r²SCAN.", "The DFT code gives the quasiparticle levels, and our own scripts extrapolate them in plane waves and k-points and interpolate them onto a denser mesh of k-points."], "caution": "Some of these results are doubtful; see the notes after them.", "values": {"band_gap_eV": 1.78, "gap_type": "direct", "valence_top_at": "Γ", "conduction_bottom_at": "Γ", "least_direct_gap_eV": 1.78, "numerical_error_eV": 0.06, "quasiparticle_weight_at_valence_top": 0.78, "quasiparticle_weight_at_conduction_bottom": 0.78, "gap_between_the_same_states_in_r²SCAN_eV": 1.3, "gap_between_the_same_states_with_bare_exchange_eV": 6.6, "band_gap_with_spin_orbit_eV": 1.72, "least_direct_gap_with_spin_orbit_eV": 1.72}, "structure": {"cell": {"a": 5.754, "c": 10.965}, "sites": [["Cd", "2a", 0, 0, 0], ["Zn", "2c", 0, 0.5, 0.25], ["Si", "2b", 0, 0, 0.5], ["Si", "2d", 0, 0.5, 0.75], ["As", "8g", 0.2232, 0.2391, 0.63]], "relaxed_in": "r²SCAN", "starting_structure": "a calculated one from the Open Quantum Materials Database"}, "ground_state": {"method": "r²SCAN", "program": "dft", "energy_above_hull_meV_per_atom": 12, "band_gap_eV": 1.3, "magnetic_order": "none"}, "notes_on_the_results": {"notes": ["Those differ slightly, which adds to the error of any difference between the runs, and can by itself fail a check.", "On 64 k-points, with the screening and the empty bands cut off at 100 eV, G₀W₀'s gap is an unconverged 1.81 eV. Extrapolating the mesh, from 32 and 64 points, changes that by +0.04 eV. Extrapolating the basis, by runs with harder PAW files and cutoffs of up to 260 eV on a coarser mesh, and by a remainder that is fitted to higher cutoffs in small cells, changes it by −0.06 eV. The numerical error is about ±0.06 eV, mostly from the basis."]}, "run_times": {"this_property": ["G₀W₀@r²SCAN quasiparticle energies with their ground state, 2 runs (8 atoms, 462 bands, 100 eV screening cutoff): 8 s (4 k-points) and 30 s (32 k-points) on 4 vCPUs (AMD EPYC).", "G₀W₀@r²SCAN quasiparticle energies with their ground state (8 atoms, 4×4×4 k-mesh, 462 bands, 100 eV screening cutoff): 25 s on 16 vCPUs (AMD EPYC).", "G₀W₀@r²SCAN quasiparticle energies with their ground state, 3 runs (8 atoms, 4 k-points): from 51 s (498 bands, 105 eV screening cutoff) to 11 min (1,782 bands, 260 eV screening cutoff) on 4 vCPUs (AMD EPYC), summing to 14 min.", "r²SCAN single point with band energies, 2 runs (8 atoms, 4×4×4 k-mesh): 8 s (bands at 11 k-points) and 8 s (bands at 1 k-point) on 4 vCPUs (AMD EPYC).", "r²SCAN+SOC single point with band energies (8 atoms, 4×4×4 k-mesh, with a search for the band edges over many further k-points): 8 s on 16 vCPUs (AMD EPYC).", "Together these used 70 vCPU-minutes."]}}